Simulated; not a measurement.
{"formula": "Cu3VS4", "space_group": "P-43m", "property": "band gap under pressure", "method": {"name": "r²SCAN, from cells of slightly less and more volume with the shape and atoms relaxed, at 0 K", "program": "dft", "known_error": "In our tests of r²SCAN on nine mostly stiff crystals without moments, the gap's dE/d ln V was on average 1.0 eV from the measured one and its dE/dP 7 meV per GPa, though a soft crystal's error per GPa can be many times that."}, "notes": ["The remaining notes are on the crystal's structure and ground state.", "r²SCAN puts Cu's and Ag's filled d levels too high, so such a compound's gap is typically 0.6 to 1.1 eV too narrow, and can close."], "caution": "Some of these results are doubtful; see the notes after them.", "values": {"gap_slope_with_pressure_meV_per_GPa": 13.4, "gap_slope_with_log_volume_eV": -0.62, "least_direct_gap_slope_with_log_volume_eV": -1.19, "hydrostatic_bulk_modulus_GPa": 46.7}, "structure": {"cell": {"a": 5.377}, "sites": [["Cu", "3c", 0, 0.5, 0.5], ["V", "1b", 0.5, 0.5, 0.5], ["S", "4e", 0.2634, 0.2634, 0.2634]], "relaxed_in": "r²SCAN", "starting_structure": "a measured one from the Crystallography Open Database"}, "ground_state": {"method": "r²SCAN", "program": "dft", "energy_above_hull_meV_per_atom": 0, "band_gap_eV": 1.19, "magnetic_order": "none"}, "notes_on_the_results": {"notes": ["With 2% less and more volume (steps of 0.02 in ln V), and the shape and atoms relaxed, the pressure changes by +0.98 and −0.89 GPa, which is a bulk modulus of 46.7 GPa.", "The r²SCAN gap changes by +12 meV when squeezed and by −13 meV when stretched, so dE/d ln V is −0.62 eV and dE/dP is 13.4 meV per GPa.", "The least direct gap changes by +23 meV when squeezed and by −25 meV when stretched, so its dE/d ln V is −1.19 eV and its dE/dP is 25.5 meV per GPa.", "A slope of under 1 eV in the volume is within the method's error, so even its sign is unsure."]}, "run_times": {"this_property": ["r²SCAN relaxation in a fixed cell, 3 runs (8 atoms, 256 k-points): from 8 s (1 step) to 36 s (3 steps) on 4 vCPUs (AMD EPYC), summing to 58 s.", "r²SCAN single point with band energies, 3 runs (8 atoms, 54 k-points): from 4 s (bands at 15 k-points) to 4 s (bands at 19 k-points) on 4 vCPUs (AMD EPYC), summing to 12 s.", "Together these used 4.7 vCPU-minutes."]}}